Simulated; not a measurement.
{"material": "amorphous Si₅₀Al₃₇Mg₁₃ oxide", "nominal_atomic_percent": {"Al": 13.78, "Mg": 4.84, "O": 62.76, "Si": 18.62}, "how_its_cells_were_made": "The learned potential PET-MAD-S 1.6 cooled 6 melts of about 102 atoms (starting temperature 4000 to 4300 K) at 88 to 94 K/ps, with its pressure corrected to DFT's, to 45% of their starting temperature, and then to 300 K in a few ps. VASP, in r²SCAN+rVV10 without spin, then relaxed each glass's atoms and volume at 0 K. Springs kept the hot anions from pairing. So fast a quench leaves more disorder than a real glass has, and the composition may really crystallise or unmix.", "cell": "Number 4 of 6. One cell's values scatter about the glass's.", "atoms_in_the_cell": {"Al": 14, "Mg": 5, "O": 64, "Si": 19}, "structure": {"method": "A learned potential's quench, last relaxed in r²SCAN+rVV10 by our DFT code.", "cubic_cell_side_angstrom": 10.858, "positions_angstrom": {"Al": [[2.35, 2.34, 7.14], [6.81, 5.17, 5.65], [0.68, 3.41, 4.61], [7.58, 5.1, 2.73], [1.94, 5.95, 3.52], [10.59, 1.08, 6.13], [9.72, 0.68, 1.19], [7.93, 4.39, 8.29], [9.46, 5.11, 5.32], [0.52, 9.36, 7.84], [2.96, 10.08, 3.45], [6.1, 2.85, 1.19], [3.27, 8.38, 0.9], [2.74, 2.66, 2.96]], "Mg": [[0.41, 8.84, 2.68], [10.21, 8.73, 5.49], [9.79, 3.97, 0.35], [10.82, 8.68, 10.49], [8.83, 2.38, 3.14]], "O": [[7.6, 9.02, 1.8], [1.66, 3.66, 7.99], [9.83, 3.73, 4.21], [9.76, 2.38, 1.32], [10.05, 0.98, 4.45], [9.83, 2.18, 7.21], [7.1, 2.46, 10.71], [4.36, 9.93, 4.43], [9.15, 3.58, 9.3], [6.0, 6.59, 6.15], [2.17, 0.9, 8.06], [2.29, 6.03, 7.2], [9.6, 6.94, 6.27], [2.05, 4.24, 3.85], [0.36, 5.48, 0.65], [5.94, 3.72, 5.3], [1.27, 8.38, 6.61], [2.71, 5.11, 10.32], [1.08, 2.11, 3.29], [7.03, 10.01, 4.2], [3.05, 0.71, 2.43], [7.91, 8.24, 10.19], [4.01, 3.09, 9.54], [0.34, 4.77, 5.92], [6.26, 3.91, 8.26], [9.49, 9.11, 3.73], [2.44, 1.0, 10.73], [10.22, 8.17, 8.59], [10.27, 7.84, 1.27], [3.87, 8.02, 6.88], [2.52, 7.01, 4.75], [1.22, 2.1, 5.81], [4.91, 1.6, 0.97], [2.57, 6.11, 1.91], [5.8, 1.03, 5.54], [6.27, 6.08, 2.21], [1.86, 7.64, 10.79], [3.9, 2.4, 4.26], [9.0, 5.39, 1.68], [1.01, 9.99, 9.41], [4.2, 2.61, 6.96], [7.97, 5.59, 4.35], [6.6, 5.96, 10.41], [4.0, 9.92, 0.54], [5.02, 4.39, 0.7], [8.43, 0.47, 2.44], [7.15, 3.4, 2.48], [9.38, 10.17, 0.11], [10.77, 5.64, 8.31], [6.8, 10.61, 10.6], [8.26, 4.61, 6.61], [0.19, 6.42, 3.26], [5.78, 1.34, 8.7], [6.02, 9.33, 6.42], [8.29, 6.26, 8.6], [2.41, 8.79, 2.39], [2.81, 3.23, 1.29], [10.45, 10.32, 6.74], [0.2, 10.8, 2.06], [5.99, 7.73, 8.46], [1.37, 10.33, 4.25], [8.41, 1.04, 9.02], [0.09, 1.59, 9.63], [4.53, 7.2, 0.54]], "Si": [[2.52, 7.36, 6.3], [5.54, 6.03, 0.82], [9.74, 6.8, 7.87], [5.12, 2.78, 8.41], [5.47, 7.89, 6.91], [5.01, 2.45, 5.38], [5.74, 10.3, 5.13], [1.08, 4.99, 7.37], [7.09, 7.13, 9.43], [1.48, 0.7, 9.49], [8.17, 9.84, 3.1], [3.55, 3.86, 0.04], [0.49, 0.63, 3.51], [6.98, 1.14, 9.79], [1.9, 6.09, 0.46], [7.88, 9.54, 0.29], [3.66, 0.58, 0.91], [9.63, 2.07, 8.77], [10.31, 6.33, 1.8]]}}, "density": {"method": "The volume that VASP's r²SCAN+rVV10 gave after the learned potential's quench.", "known_error": "It was 4% from the measured density (root mean square) in 45 oxide glasses and dense films.", "g_per_cm3": 2.67}, "thermal_conductivity": {"method": "Calculated by the harmonic theory of Allen and Feldman, in r²SCAN+rVV10 without spin, by our plane-wave PAW DFT code. That relaxed the cell's atoms again at its volume, to 0.003 eV/Å, and found its force constants by perturbation theory, at 500 eV and Γ. They were interpolated to 4×4×4 wavevectors, with the long-ranged forces of the Born charges. A mode's diffusivity sums its couplings to the others by the heat flux, and we gave that sum's delta function a Gaussian's standard deviation of 1.4 meV, which is four spacings of the lower half of the modes. The modes have Bose–Einstein statistics, and the structure is frozen at every temperature. Anharmonicity, the long free paths of sound waves, any electrons' heat and a film's interfaces are left out.", "known_error": "It usually reads low, and it failed its check on films. For about 55 bulk oxide glasses at room temperature, it gave a median 0.8 of the measured value, and 0.65 to 1.1 for eight in ten. About a quarter of those were measured as diffusivities, which we multiplied by our own heat capacities. For 19 oxide and nitride films the median was 0.8 too, but that range was 0.5 to 1.6, and it predicted the changes between one laboratory's films no better than assuming none. In–Zn and In–Ga–Zn oxides read 0.45 to 0.75, and no oxide of Hf or Zr could be checked. Other temperatures are nearly unchecked, and the cold values can be much lower still, as Si₃N₄'s was at 100 K.", "at_300_k_w_per_m_k": 1.1, "along_x_y_and_z_at_300_k_w_per_m_k": [1.05, 1.21, 1.04], "by_temperature_w_per_m_k": {"100 K": 0.504, "150 K": 0.734, "200 K": 0.897, "250 K": 1.01, "300 K": 1.1, "400 K": 1.21, "500 K": 1.28, "600 K": 1.33}}, "dielectric_response": {"method": "Perturbation theory in r²SCAN+rVV10 by our DFT code, on a shifted 2×2×2 mesh, with the ions' part from the harmonic modes at Γ. One soft mode can dominate that part in a cell.", "known_error": "These weren't themselves checked against measurements. In 356 oxide cells both constants were a median 2% above those of a method in VASP, whose static constant erred by about 25% against measured oxides. That one was 1.6 to 1.8 times too high for five of nine films with much La or Zr, and only 0.4 to 0.6 of the four highest measured constants, those of Nb₂O₅, SrTa₂O₆, LaLuO₃ and a bismuth borate.", "electronic_dielectric_constant": 2.46, "static_dielectric_constant": 5.7, "mean_born_charges_e": {"Al": 2.69, "Mg": 2.04, "O": -1.7, "Si": 3.19}}, "run_times": ["r²SCAN+rVV10 relaxation, perturbation theory with a field and Allen–Feldman sums in our DFT code (102 atoms): 419 s on 16 vCPUs (AMD EPYC)."]}